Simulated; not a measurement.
{"formula": "C6H16AuBF4N4", "space_group": "C2/c", "property": "spin–orbit splittings at the band edges", "method": {"name": "r²SCAN with spin–orbit coupling", "program": "dft", "known_error": "In our tests on 11 semiconductors with no atom heavier than tellurium, r²SCAN's split-off energies were typically 5% under the measured ones (in Carrier and Wei, arXiv:cond-mat/0403409), while its gaps are usually too narrow, and its spin splittings have had only one test against measurement (Sakano et al., arXiv:1205.3005)."}, "notes": ["The bands, and so the gap, were made self-consistent with spin–orbit coupling, with no atom moved.", "The crystal has an inversion, which with time reversal keeps every level twofold, so no band's spins are split.", "Coordinates of k are in the reciprocal axes of the conventional cell.", "The remaining notes are on the crystal's structure and ground state.", "In a crystal of molecules, the gap in r²SCAN+rVV10 was typically 35 to 45% narrower than by G₀W₀ in our tests.", "With spin–orbit coupling a gap in r²SCAN+rVV10 is usually too narrow, so it needn't be nearer the real one than the gap without."], "values": {"r²SCAN_gap_without_the_coupling_eV": 2.26, "r²SCAN_gap_with_the_coupling_eV": 2.14, "valence_top_at": "near k = (0.58, 0.08, 0)", "conduction_bottom_at": "near k = (0.58, 0.08, 0)", "valence_spin_splitting_meV": 0, "valence_spin_splitting_coefficient_α_eV_Å": 0, "conduction_spin_splitting_meV": 0, "conduction_spin_splitting_coefficient_α_eV_Å": 0}, "structure": {"cell": {"a": 11.79, "b": 14.308, "c": 6.654, "beta": 94.48}, "sites": [["N", "8f", 0.221, 0.0701, 0.1803], ["N", "8f", 0.2303, 0.9117, 0.1905], ["H", "8f", 0.0966, 0.1625, 0.0511], ["H", "8f", 0.0997, 0.4479, 0.2232], ["H", "8f", 0.12, 0.3385, 0.3437], ["H", "8f", 0.122, 0.1704, 0.3176], ["H", "8f", 0.134, 0.4418, 0.4877], ["H", "8f", 0.188, 0.1494, 0.6974], ["H", "8f", 0.1962, 0.4268, 0.8513], ["H", "8f", 0.2245, 0.2139, 0.1591], ["Au", "4e", 0, 0.9856, 0.25], ["B", "4e", 0, 0.6949, 0.25], ["C", "8f", 0.1495, 0.4103, 0.3427], ["C", "8f", 0.162, 0.1592, 0.1769], ["C", "8f", 0.1682, 0.011, 0.7006], ["F", "8f", 0.0571, 0.3617, 0.8974], ["F", "8f", 0.0792, 0.2489, 0.6596]], "relaxed_in": "r²SCAN+rVV10", "starting_structure": "a measured one from the Crystallography Open Database"}, "ground_state": {"method": "r²SCAN+rVV10", "program": "dft", "energy_above_hull_meV_per_atom": 152, "magnetic_order": "none"}, "notes_on_the_results": {"notes": ["Without the coupling, neither edge is a threefold level that lies clear of the other bands, so no split-off energy is given.", "The remaining notes are on the crystal's structure and ground state.", "Its volume ends 6% smaller than in the measured structure from which it began. The calculation leaves out thermal and zero-point expansion."]}, "run_times": {"this_property": ["r²SCAN single point, 2 runs (64 atoms): 5 s (16 k-points) and 19 s (80 k-points) on 16 vCPUs.", "r²SCAN single point with band energies, 2 runs (64 atoms, 16 k-points): 20 s (bands at 19 k-points) and 44 s (bands at 66 k-points) on 16 vCPUs (Intel Xeon).", "r²SCAN+SOC single point with band energies (64 atoms, 16 k-points, with a search for the band edges over many further k-points): 31 s on 16 vCPUs (Intel Xeon).", "Together these used 32 vCPU-minutes."]}}